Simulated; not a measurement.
{"formula": "CdZn2S3", "space_group": "Cc", "property": "point defect", "of": {"defect": "S on Zn's site", "site": ["Zn", "4a", 0.0017, 0.2547, 0.5038]}, "method": {"name": "HSE06 supercell at one k-point, with the atoms held where r²SCAN left them after a search in PBEsol, and corrected for its size", "program": "VASP 6.6.1, with our DFT code for the band gap and the permittivities, and pydefect 0.10.1 for the correction", "known_error": "This sort of defect wasn't checked systematically, but donors' levels deeper than 0.1 eV were 0.3 eV from measured ones on average, and anion vacancies' 0.5 eV."}, "notes": ["The remaining notes are on the crystal's structure and ground state.", "The gap in r²SCAN is typically 20 to 30% too narrow, by our tests."], "caution": "Some of these results are doubtful; see the notes after them.", "structure": {"cell": {"a": 6.787, "b": 11.804, "c": 6.76, "beta": 109.08}, "sites": [["Cd", "4a", 0, 0.0869, 0], ["Zn", "4a", 0.0004, 0.417, 0.0028], ["Zn", "4a", 0.0017, 0.2547, 0.5038], ["S", "4a", 0.1053, 0.4185, 0.3696], ["S", "4a", 0.1357, 0.2625, 0.8717], ["S", "4a", 0.1386, 0.0947, 0.3946]], "relaxed_in": "r²SCAN", "starting_structure": "a calculated one from the Alexandria database"}, "values": {"host_band_gap_eV": 2.82, "stable_charges": [2, 1, 0, -1, -2], "transition_levels": [{"charges": "+2/+1", "above_valence_band_eV": 0.17, "below_conduction_band_eV": 2.65}, {"charges": "+1/0", "above_valence_band_eV": 0.82, "below_conduction_band_eV": 2.0}, {"charges": "0/-1", "above_valence_band_eV": 1.89, "below_conduction_band_eV": 0.93}, {"charges": "-1/-2", "above_valence_band_eV": 1.91, "below_conduction_band_eV": 0.91}]}, "ground_state": {"method": "r²SCAN", "program": "our DFT code", "energy_above_hull_meV_per_atom": 10, "magnetic_order": "none"}, "notes_on_the_results": {"notes": ["Charges from +4 to −2 were calculated, in a supercell of 48 atoms whose images lie 10.3 Å apart. There, at one mean-value k-point, away from Γ, VASP relaxed 24 defect structures with PBEsol, and then, with r²SCAN, the best at each charge that the defect held. A relaxation stops, often at its first step in the second functional, once it is predicted to gain under 4 meV more in the first or 8 meV in the second, and that gain is counted. One that runs out of steps may have up to 50 meV left. The size correction (after Kumagai and Oba) uses a static permittivity of 8.8 to 8.9 by axis. Of two sites it is on the one that is lowest at a charge of +4, by 0.01 eV in PBEsol. Its other charges were started only there, and on another site its levels may differ.", "VASP then ran HSE06 on five of the defect's structures and on the perfect cell, with the atoms held. Those are the states that were stable in r²SCAN or might become so, and the hybrid hasn't tested any other charge. The valence-band top is the perfect cell's highest level, moved by r²SCAN's step from its k-point to the true top, and the gap of 2.8 eV is HSE06's by our DFT code.", "As the Fermi level rises through the gap, the defect's charge goes from +2 to +1, then 0, then −1, then −2. (+2/+1) lies 0.17 eV above the valence-band top and 2.65 eV below the conduction-band bottom. (+1/0) lies 0.82 eV above the valence-band top and 2.00 eV below the conduction-band bottom. (0/−1) lies 1.89 eV above the valence-band top and 0.93 eV below the conduction-band bottom. (−1/−2) lies 1.91 eV above the valence-band top and 0.91 eV below the conduction-band bottom.", "Counting from the valence-band top, the study from r²SCAN's energies, in the same gap, has (+2/+1) at 0.25 eV; (+1/0) at 0.81 eV; (0/−1) at 1.81 eV; (−1/−2) at 1.94 eV.", "At a charge of +2, it has 2 S at 2.06 to 2.14 Å, where Zn had 4 S at 2.33 to 2.36 Å (of which 2 S are now 2.57 to 2.68 Å away). At a charge of +1, with one unpaired electron and 82% of the atoms' spin on three S, it has 2 S at 2.09 to 2.12 Å, where Zn had 4 S at 2.33 to 2.36 Å (of which 2 S are now 2.82 to 2.92 Å away), and lies 0.4 Å off the site. At a charge of 0, it has 3 S at 2.23 to 2.50 Å, where Zn had 4 S at 2.33 to 2.36 Å (of which 1 S is now 3.32 Å away), and lies 0.8 Å off the site. At a charge of −1, with one unpaired electron and 62% of the atoms' spin on one S, it has 2 S at 2.18 to 2.61 Å, where Zn had 4 S at 2.33 to 2.36 Å (of which 2 S are now 2.86 to 3.29 Å away), and lies 1.2 Å off the site. At a charge of −2, it has 1 S at 2.10 Å and 1 Zn at 2.34 Å, where Zn had 4 S at 2.33 to 2.36 Å (of which 3 S are now 3.30 to 3.54 Å away), and lies 2.0 Å off the site, and one S atom has moved 1.4 Å away from the defect's site.", "That near the valence-band top, and at so high a charge, (+2/+1) may not lie in the gap at all, given the error of the correction for the cell's size.", "At a charge of −2 it has moved so far that it is really an interstitial beside a vacancy. Only the nearest neighbours are listed, so longer bonds may be left out.", "The charge −1 is stable by only 0.01 eV, which is within this method's error, so it may not be stable at all. HSE06 often makes so wide a gap too narrow, by a few tenths of an eV or, in the widest, by over 2 eV, so levels may lie further from one edge or both than is given, and one just inside the true gap may be missed."]}, "run_times": {"this_property": ["Our DFT code, r²SCAN single point (12 atoms, 36 k-points): 7 s on 4 vCPUs (AMD EPYC 9R45).", "Our DFT code, HSE06 single point (12 atoms, 36 k-points): 59 s on 16 vCPUs (AMD EPYC).", "Our DFT code, r²SCAN single point with band energies (12 atoms, 80 k-points, bands at 4 k-points): 21 s on 4 vCPUs (AMD EPYC).", "Our DFT code, r²SCAN DFPT Γ-point phonons, permittivity and Born charges with their ground state (12 atoms, 4×4×4 k-mesh, further k-points of its own for the field's response): 87 s on 16 vCPUs (AMD EPYC).", "pydefect, finite-size charge corrections, 27 runs: 2 to 3 s each on 4 vCPUs, summing to 58 s.", "Its runs, timed or not, include those on the perfect crystal, and the semilocal search for the defect's structures."]}}